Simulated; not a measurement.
{"formula": "Ca3DyBi3", "space_group": "Cc", "property": "refractive index and optical absorption", "method": {"name": "r²SCAN+rVV10 by independent particles, moved to HSE06's gap, without excitons, local fields, phonons or spin–orbit coupling", "program": "our DFT code", "known_error": "We have no test with 4f electrons held in the core, and in our tests on 54 other crystals with direct gaps over 1.2 eV, it missed the refractive index measured below the gap by 3% on average."}, "notes": ["The remaining notes are on the crystal's structure and ground state.", "Dy is calculated as trivalent, with its 4f electrons held in the core, so their moment and levels are left out. Its PAW file is pslibrary's, regenerated with an added f projector that was set by agreement with VASP.", "Without spin–orbit coupling, the gap in r²SCAN+rVV10 of a compound of Pb, Bi or Po can be far wider than the real one, as it is in PbTe and Bi₂Te₃."], "caution": "Some of these results are doubtful; see the notes after them.", "structure": {"cell": {"a": 9.529, "b": 13.377, "c": 8.274, "beta": 125.08}, "sites": [["Ca", "4a", 0, -0.0001, 0], ["Ca", "4a", 0.1005, 0.2484, 0.7113], ["Ca", "4a", 0.3152, 0.1792, 0.3482], ["Dy", "4a", 0.0683, 0.4269, 0.3522], ["Bi", "4a", 0.2422, 0.3802, 0.1031], ["Bi", "4a", 0.3175, 0.0605, 0.982], ["Bi", "4a", 0.4282, 0.3105, 0.7235]], "relaxed_in": "r²SCAN+rVV10", "starting_structure": "a guess, made by putting other elements into another crystal's structure, and relaxing or resizing it with learned potentials"}, "values": {"refractive_index_at_long_wavelengths": 3.7, "electronic_permittivity": 13.7, "refractive_index_at_589_nm": 4.1, "refractive_index_at_589_nm_by_polarisation": {"at 49° from c": 4.0, "along b": 4.12, "at 14° from a": 4.17}, "birefringence_at_long_wavelengths": 0.09, "birefringence_at_589_nm": 0.165, "abbe_number": null, "onset_of_direct_absorption_at_1_per_μm_eV": 1.13, "onset_above_band_gap_eV": 0.32, "onset_of_direct_absorption_at_10_per_μm_eV": 1.5, "direct_absorption_at_589_nm_per_μm": 35, "efficiency_of_an_ideal_solar_cell_0.5_μm_thick_by_direct_absorption_percent": 20.6}, "ground_state": {"method": "r²SCAN+rVV10", "program": "our DFT code", "energy_above_hull_meV_per_atom": 0, "magnetic_order_without_4f_moments": "none"}, "notes_on_the_results": {"notes": ["Every transition is moved up by 0.25 eV, which makes the least direct gap 1.09 eV, as in HSE06. The band gap in HSE06 is 0.81 eV, and without phonons nothing is absorbed between the two.", "The transition across r²SCAN+rVV10's least direct gap, at Γ, is weak: its Kane energy 2|p|²/m is 0.77 eV, as a mean over polarisations. Several states lie at each end, and the Kane energy is summed over those at one end. The first transition at that point whose mean Kane energy is 1 eV or more lies 0.07 eV higher.", "The polarisations' onsets lie close together: their spread, from where one reaches 1 per μm to where all do, is 0.02 eV.", "Up to 8 eV, the mean ε₂, smoothed by 0.1 eV, has a peak of 15 at 2.5 eV.", "Light of 589 nm lies above the direct gap, so the index there is the real part of a complex one, which we haven't tested and which can change fast with the wavelength. The mean index doesn't rise from 656 nm to 486, where it is 4.54 and 3.67, so it has no Abbe number.", "Sunlight (AM1.5G) offers 53.9 mA/cm² above the band gap of 0.81 eV, of which a film 500 nm thick on a mirror, with no reflection at its front, absorbs 43.1 by direct transitions. With only the radiative loss of a perfect absorber with that gap, a film's efficiency would be 20.6%.", "With Bi, spin–orbit coupling could lower the edge by anything from almost nothing to about 1.2 eV, and no value from this spectrum is corrected for that. If p, d or f levels of Bi form a band edge, spin–orbit coupling mixes them, which can brighten a weak or forbidden transition, though not one that parity forbids. The 4f electrons of Dy are held in the core, so every transition from or to them is missing, and the real crystal can absorb light below these onsets.", "Spin–orbit coupling, which is left out, may take much of so narrow a gap or invert it, which would make this spectrum's edge false.", "The onsets share the error of HSE06's gap. We have no test on a narrow gap among heavy atoms with 4f electrons in the core, and in our tests on 56 compounds of Tl, Pb or Bi, HSE06 without spin–orbit coupling missed the measured gap by 0.5 eV on average, and was usually too wide.", "The remaining notes are on the crystal's structure and ground state.", "A further run in VASP shows that spin–orbit coupling may open, close or invert a gap in the ground state."]}, "run_times": {"this_property": ["Our DFT code, HSE06 single point with band energies (14 atoms, 32 k-points, bands at 2 k-points): 2.7 min on 32 vCPUs (Intel Xeon).", "Our DFT code, r²SCAN+rVV10 single point with independent-particle optics (14 atoms, 72 k-points, 36-point k-mesh for the optics, 202 bands, k·p interpolation between the k-points): 1.8 min on 16 vCPUs (Intel Xeon).", "Our DFT code, r²SCAN+rVV10 single point with independent-particle optics (14 atoms, 72 k-points, 1 k-point for the optics, 63 empty bands): 79 s on 16 vCPUs (Intel Xeon).", "Together these used 2.3 vCPU-hours."]}}